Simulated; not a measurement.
{"formula": "Ba2In(OH)7", "space_group": "C2/c", "property": "spin–orbit splittings at the band edges", "method": {"name": "r²SCAN with spin–orbit coupling", "program": "dft", "known_error": "In our tests on 11 semiconductors with no atom heavier than tellurium, r²SCAN's split-off energies were typically 5% under the measured ones (in Carrier and Wei, arXiv:cond-mat/0403409), while its gaps are usually too narrow, and its spin splittings have had only one test against measurement (Sakano et al., arXiv:1205.3005)."}, "notes": ["The bands, and so the gap, were made self-consistent with spin–orbit coupling, with no atom moved.", "The crystal has an inversion, which with time reversal keeps every level twofold, so no band's spins are split.", "Coordinates of k are in the reciprocal axes of the conventional cell.", "The remaining notes are on the crystal's structure and ground state.", "The gap in r²SCAN is typically 20 to 30% too narrow, by our tests."], "values": {"r²SCAN_gap_without_the_coupling_eV": 4.37, "r²SCAN_gap_with_the_coupling_eV": 4.37, "valence_top_at": "zone-boundary point k = (1, 0, 0)", "conduction_bottom_at": "Γ", "valence_spin_splitting_meV": 0, "valence_spin_splitting_coefficient_α_eV_Å": 0, "conduction_spin_splitting_meV": 0, "conduction_spin_splitting_coefficient_α_eV_Å": 0}, "structure": {"cell": {"a": 11.824, "b": 6.407, "c": 10.553, "beta": 98.83}, "sites": [["Ba", "8f", 0.1216, 0.1927, 0.6341], ["In", "4c", 0.25, 0.25, 0], ["O", "4e", 0, 0.5, 0.25], ["O", "8f", 0.1021, 0.0634, 0.9013], ["O", "8f", 0.1697, 0.4572, 0.4578], ["O", "8f", 0.189, 0.2147, 0.1851], ["H", "4e", 0, 0.3498, 0.25], ["H", "8f", 0.1079, 0.4802, 0.3855], ["H", "8f", 0.1336, 0.0569, 0.3634], ["H", "8f", 0.1354, 0.3257, 0.1943]], "relaxed_in": "r²SCAN", "starting_structure": "a guess, made by putting other elements into another crystal's structure, and relaxing or resizing it with learned potentials"}, "ground_state": {"method": "r²SCAN", "program": "dft", "energy_above_hull_meV_per_atom": 0, "magnetic_order": "none"}, "notes_on_the_results": {"notes": ["Without the coupling, neither edge is a threefold level that lies clear of the other bands, so no split-off energy is given."]}, "run_times": {"this_property": ["r²SCAN+SOC single point with band energies (34 atoms, 24 k-points, with a search for the band edges over many further k-points): 30 s on 16 vCPUs (Intel Xeon)."]}}